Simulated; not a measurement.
{"formula": "NaTa3O8", "space_group": "Ibam", "property": "elastic stiffness", "method": {"name": "r²SCAN, from the stresses under strains of about 1% with the atoms relaxed, at 0 K", "program": "dft", "known_error": "In our tests of r²SCAN on semiconductors and insulators without moments, the bulk modulus was typically 6% from the measured one (167 crystals), and the shear modulus 4%, mostly too high (57)."}, "notes": ["The constants are the independent ones, in Voigt's notation, with x along a and y in the plane of a and b.", "The first three moduli are a polycrystal's, as Hill's means of Reuss's and Voigt's bounds, and they give the sound speeds and the Debye temperature. The hydrostatic bulk modulus is a single crystal's, in the limit of zero pressure. The minimum conductivity is Cahill's estimate of what vibrations alone would carry in the same solid fully disordered, at high temperature, and isn't the crystal's.", "An elastically stable crystal can still have unstable vibrations.", "The values leave out spin–orbit coupling.", "The remaining notes are on the crystal's structure and ground state.", "A real form can lie above another if it is made at high pressure or temperature. DFT can also misrank two forms, as r²SCAN puts rutile above anatase, and hcp Co above bcc.", "In a wide-gap oxide of Ti, V, Nb, Ta, Mo or W, the gap in r²SCAN is typically 0 to 15% below the measured edge of absorption, by our tests."], "caution": "The crystal's structure or ground state is in some doubt; see the notes after the results.", "values": {"bulk_modulus_GPa": 216, "shear_modulus_GPa": 87.8, "young_modulus_GPa": 232, "poisson_ratio": 0.32, "elastically_stable": true, "elastic_constants_GPa": {"C11": 369, "C12": 141, "C13": 91.1, "C22": 368, "C23": 214, "C33": 334, "C44": 44.0, "C55": 81.5, "C66": 153}, "density_g_per_cm3": 8.7, "hydrostatic_bulk_modulus_GPa": 213, "bulk_modulus_bounds_GPa": [213, 218], "shear_modulus_bounds_GPa": [78.3, 97.3], "universal_anisotropy_index": 1.2, "bulk_over_shear_modulus": 2.46, "young_moduli_along_x_y_z_GPa": [315, 210, 209], "linear_compressibilities_along_x_y_z_per_TPa": [1.9, 0.87, 1.92], "longitudinal_sound_speed_km_per_s": 6.18, "transverse_sound_speed_km_per_s": 3.18, "mean_sound_speed_km_per_s": 3.56, "debye_temperature_K": 476, "minimum_lattice_thermal_conductivity_W_per_m_K": 1.4}, "structure": {"cell": {"a": 7.244, "b": 10.411, "c": 7.024}, "sites": [["Na", "4a", 0, 0, 0.25], ["Ta", "4b", 0.5, 0, 0.25], ["Ta", "8j", 0.2395, 0.2628, 0], ["O", "8j", 0.0112, 0.8272, 0], ["O", "8j", 0.115, 0.4298, 0], ["O", "16k", 0.1947, 0.358, 0.2968]], "relaxed_in": "r²SCAN", "starting_structure": "a measured one from the Crystallography Open Database"}, "ground_state": {"method": "r²SCAN", "program": "dft", "energy_above_hull_meV_per_atom": 8, "magnetic_order": "none"}, "notes_on_the_results": {"notes": ["The remaining notes are on the crystal's structure and ground state.", "The crystal lies 8 meV per atom above another structure of this formula, one built by analogy with a form of LiTa₃O₈, in space group C2/c."]}, "run_times": {"this_property": ["r²SCAN relaxation in a fixed cell for the elastic constants, 7 runs (24 atoms, 72 k-points): from 24 s (2 steps) to 77 s (6 steps) on 4 vCPUs, summing to 5.1 min."]}}